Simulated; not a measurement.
{"material": "amorphous Ta₅₂Ba₁₉Ti₁₇Ge₁₂ oxide", "nominal_atomic_percent": {"Ba": 6.19, "Ge": 3.91, "O": 67.43, "Ta": 16.94, "Ti": 5.54}, "how_its_cells_were_made": "The learned potential PET-MAD-S 1.6 cooled 6 melts of about 100 atoms (starting temperature 4000 to 4400 K) at 87 to 97 K/ps, with its pressure corrected to DFT's, to 45% of their starting temperature, and then to 300 K in a few ps. VASP, in r²SCAN+rVV10 without spin, then relaxed each glass's atoms and volume at 0 K. Springs kept the hot anions from pairing. So fast a quench leaves more disorder than a real glass has, and the composition may really crystallise or unmix.", "cell": "Number 4 of 6. One cell's values scatter about the glass's.", "atoms_in_the_cell": {"Ba": 7, "Ge": 4, "O": 70, "Ta": 18, "Ti": 5}, "structure": {"method": "A learned potential's quench, last relaxed in r²SCAN+rVV10 by our DFT code.", "cubic_cell_side_angstrom": 11.719, "positions_angstrom": {"Ba": [[8.96, 6.26, 0.99], [11.1, 2.59, 11.08], [6.14, 8.48, 5.94], [6.26, 4.16, 4.61], [9.29, 10.68, 5.5], [2.45, 10.37, 10.86], [1.71, 10.03, 5.23]], "Ge": [[10.55, 10.22, 10.47], [4.86, 1.02, 5.1], [2.6, 2.22, 0.95], [10.87, 9.56, 1.78]], "O": [[8.75, 1.41, 6.62], [1.63, 7.52, 3.84], [7.01, 2.7, 2.35], [5.91, 7.87, 1.44], [1.51, 1.96, 8.87], [11.54, 3.9, 8.45], [0.12, 5.97, 5.22], [10.79, 8.69, 4.66], [2.37, 2.74, 6.51], [5.91, 0.09, 2.3], [9.69, 8.75, 10.13], [1.95, 7.81, 6.56], [4.25, 11.24, 4.49], [11.53, 1.81, 6.63], [3.64, 3.3, 8.83], [0.2, 3.41, 4.45], [6.67, 3.09, 7.36], [3.97, 2.31, 4.32], [8.63, 0.51, 2.88], [10.49, 1.39, 8.86], [9.25, 3.53, 1.02], [9.01, 3.83, 8.75], [6.93, 7.42, 10.81], [11.51, 10.07, 0.23], [9.15, 9.57, 1.87], [10.86, 1.68, 2.21], [4.72, 1.04, 6.92], [2.65, 3.46, 11.48], [1.9, 2.55, 2.52], [2.35, 11.09, 2.34], [1.27, 0.96, 4.32], [4.77, 5.34, 2.53], [4.56, 8.56, 10.39], [2.54, 4.7, 4.41], [10.17, 5.85, 3.34], [7.2, 9.85, 3.83], [8.64, 6.35, 8.84], [2.0, 5.29, 6.89], [7.17, 10.33, 0.48], [11.28, 7.88, 1.92], [10.58, 5.36, 10.77], [8.57, 8.92, 7.42], [0.1, 10.9, 9.49], [7.13, 1.12, 11.7], [7.24, 0.79, 8.95], [4.0, 0.56, 9.77], [4.21, 5.84, 10.99], [2.21, 11.63, 7.62], [5.87, 5.01, 9.32], [9.14, 3.47, 3.95], [4.06, 6.9, 4.84], [6.35, 7.67, 8.33], [6.51, 1.48, 5.1], [4.55, 10.12, 0.72], [6.89, 11.03, 6.65], [11.49, 10.87, 6.74], [1.93, 5.28, 9.43], [11.53, 6.69, 8.29], [7.06, 9.82, 9.82], [4.04, 1.3, 1.26], [9.89, 4.26, 6.39], [9.37, 11.49, 10.74], [4.2, 8.98, 3.13], [11.51, 10.75, 2.9], [1.74, 8.41, 9.44], [7.05, 5.66, 6.59], [6.65, 6.82, 3.9], [3.78, 6.84, 8.31], [5.36, 3.25, 11.65], [1.3, 1.06, 0.58]], "Ta": [[0.76, 0.69, 2.56], [5.99, 8.93, 11.64], [10.0, 2.56, 7.39], [7.65, 10.75, 2.36], [9.06, 2.44, 2.47], [1.78, 3.92, 8.16], [0.31, 0.39, 7.95], [1.76, 7.04, 8.31], [4.17, 10.7, 2.51], [5.09, 6.89, 9.57], [3.37, 1.33, 8.3], [5.91, 1.87, 1.1], [7.26, 4.65, 8.05], [2.1, 2.93, 4.63], [11.45, 7.26, 3.81], [5.07, 7.02, 3.06], [8.08, 8.29, 9.01], [10.35, 5.44, 9.0]], "Ti": [[7.58, 11.55, 10.37], [6.93, 0.97, 7.04], [2.34, 6.43, 5.22], [10.64, 4.59, 4.74], [4.16, 4.13, 10.56]]}}, "density": {"method": "The volume that VASP's r²SCAN+rVV10 gave after the learned potential's quench.", "known_error": "It was 4% from the measured density (root mean square) in 45 oxide glasses and dense films.", "g_per_cm3": 6.05}, "thermal_conductivity": {"method": "Calculated by the harmonic theory of Allen and Feldman, in r²SCAN+rVV10 without spin, by our plane-wave PAW DFT code. That relaxed the cell's atoms again at its volume, to 0.003 eV/Å, and found its force constants by perturbation theory, at 500 eV and Γ. They were interpolated to 4×4×4 wavevectors, with the long-ranged forces of the Born charges. A mode's diffusivity sums its couplings to the others by the heat flux, and we gave that sum's delta function a Gaussian's standard deviation of 0.97 meV, which is four spacings of the lower half of the modes. The modes have Bose–Einstein statistics, and the structure is frozen at every temperature. Anharmonicity, the long free paths of sound waves, any electrons' heat and a film's interfaces are left out.", "known_error": "It usually reads low, and it failed its check on films. For about 55 bulk oxide glasses at room temperature, it gave a median 0.8 of the measured value, and 0.65 to 1.1 for eight in ten. About a quarter of those were measured as diffusivities, which we multiplied by our own heat capacities. For 19 oxide and nitride films the median was 0.8 too, but that range was 0.5 to 1.6, and it predicted the changes between one laboratory's films no better than assuming none. In–Zn and In–Ga–Zn oxides read 0.45 to 0.75, and no oxide of Hf or Zr could be checked. Other temperatures are nearly unchecked, and the cold values can be much lower still, as Si₃N₄'s was at 100 K.", "at_300_k_w_per_m_k": 0.534, "along_x_y_and_z_at_300_k_w_per_m_k": [0.562, 0.541, 0.5], "by_temperature_w_per_m_k": {"100 K": 0.3, "150 K": 0.389, "200 K": 0.452, "250 K": 0.499, "300 K": 0.534, "400 K": 0.581, "500 K": 0.609, "600 K": 0.626}}, "dielectric_response": {"method": "Perturbation theory in r²SCAN+rVV10 by our DFT code, on a shifted 2×2×2 mesh, with the ions' part from the harmonic modes at Γ. One soft mode can dominate that part in a cell.", "known_error": "These weren't themselves checked against measurements. In 356 oxide cells both constants were a median 2% above those of a method in VASP, whose static constant erred by about 25% against measured oxides. That one was 1.6 to 1.8 times too high for five of nine films with much La or Zr, and only 0.4 to 0.6 of the four highest measured constants, those of Nb₂O₅, SrTa₂O₆, LaLuO₃ and a bismuth borate.", "electronic_dielectric_constant": 3.65, "static_dielectric_constant": 14.1, "mean_born_charges_e": {"Ba": 2.89, "Ge": 3.62, "O": -2.21, "Ta": 5.33, "Ti": 4.75}}, "run_times": ["r²SCAN+rVV10 relaxation, perturbation theory with a field and Allen–Feldman sums in our DFT code (104 atoms): 745 s on 16 vCPUs (AMD EPYC)."]}